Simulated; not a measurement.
{"formula": "BaFe3(PO4)3", "space_group": "Imma", "property": "refractive index and optical absorption", "method": {"name": "r²SCAN+U by independent particles, moved to HSE06's gap, without excitons, local fields, phonons or spin–orbit coupling", "program": "dft", "known_error": "We have no test on magnets, and in our tests on 54 other crystals with direct gaps over 1.2 eV, it missed the refractive index measured below the gap by 3% on average."}, "notes": ["In a magnet one shift for all transitions is crude, and those within an ion's own shell, which colour many such crystals, are missing.", "The onsets share the error of HSE06's gap. In our tests on 44 magnetic insulators of 3d metals, HSE06 missed the measured gap, mostly an edge of absorption, by 0.7 eV on average, and was usually too wide.", "Coordinates of k are in the reciprocal axes of the conventional cell.", "The remaining notes are on the crystal's structure and ground state.", "In our tests on oxides, the gap in r²SCAN with a U missed measured ones by 0.5 eV on average, and was about as often too wide as too narrow.", "r²SCAN+U can choose the wrong magnetic order, or give one to a crystal that really has none."], "caution": "The crystal's structure or ground state is in some doubt; see the notes after the results.", "values": {"refractive_index_at_long_wavelengths": 1.79, "electronic_permittivity": 3.2, "refractive_index_at_589_nm": 1.86, "refractive_index_at_589_nm_by_polarisation": {"along a": 1.92, "along b": 1.81, "along c": 1.86}, "birefringence_at_long_wavelengths": 0.048, "birefringence_at_589_nm": 0.105, "abbe_number": null, "onset_of_direct_absorption_at_1_per_μm_eV": 2.61, "onset_above_band_gap_eV": 1.4, "onset_of_direct_absorption_at_10_per_μm_eV": 2.78, "direct_absorption_at_589_nm_per_μm": 0, "efficiency_of_an_ideal_solar_cell_0.5_μm_thick_by_direct_absorption_percent": 3.9}, "structure": {"cell": {"a": 10.582, "b": 13.516, "c": 6.641}, "sites": [["Ba", "4e", 0, 0.25, 0.3913], ["Fe", "4a", 0, 0, 0], ["Fe", "8g", 0.25, 0.6319, 0.25], ["P", "4e", 0, 0.25, 0.8964], ["P", "8g", 0.25, 0.0716, 0.25], ["O", "8h", 0, 0.1563, 0.0269], ["O", "8i", 0.1174, 0.25, 0.7578], ["O", "16j", 0.1378, 0.0014, 0.7942], ["O", "16j", 0.2164, 0.1339, 0.4336]], "relaxed_in": "r²SCAN+U (U = 2.5 eV on Fe)", "starting_structure": "a calculated one from the Materials Project"}, "ground_state": {"method": "r²SCAN+U", "program": "dft", "energy_above_hull_meV_per_atom": 0, "magnetic_order": "ferrimagnetic", "kind_of_order_is_decided_in_this_method": false}, "notes_on_the_results": {"notes": ["Every transition is moved up by 0.82 eV, which makes the least direct gap 2.58 eV, as in HSE06. The band gap in HSE06 is 1.21 eV, and without a phonon or the flip of a spin nothing is absorbed between the two.", "The transition across r²SCAN+U's least direct gap, at the zone-boundary point k = (0, 1, 0), is weak: its Kane energy 2|p|²/m is 0.17 eV, as a mean over polarisations (0.52 along a, 0.00 along b and 0.00 along c). That is summed over the 2 transitions within about 0.03 eV of the lowest. No transition at that point up to 3.0 eV higher has a mean Kane energy of 1 eV.", "Some polarisation reaches 1 per μm at 2.58 eV, and at 2.72 eV all of them do, a spread of 0.14 eV. By axis, it is first reached at 2.58 eV along a, 2.72 eV along b and 2.66 eV along c.", "Up to 10 eV, the mean ε₂, smoothed, has peaks of 1.1 at 2.9 eV and 0.81 at 4.1 eV.", "The mean index rises by 0.1524 from 656 to 486 nm, for an Abbe number of 5.7, which doesn't count, since the crystal absorbs at or near those wavelengths.", "Sunlight (AM1.5G) offers 39.3 mA/cm² above the band gap of 1.21 eV, of which a film 500 nm thick on a mirror, with no reflection at its front, absorbs 4.9 by direct transitions. With only the radiative loss of a perfect absorber with that gap, a film's efficiency would be 3.9%.", "The remaining notes are on the crystal's structure and ground state.", "The magnetic order is undecided, since the lowest states are too close to rank with confidence.", "The gap depends on the order: in r²SCAN+U and on the same k-points, another state, with opposed spins and no net moment, has a gap that is 0.17 eV wider."]}, "run_times": {"this_property": ["HSE06 single point with band energies (38 atoms, 24 k-points, bands at 1 k-point, spin-polarised): 97 s on 32 vCPUs (AMD EPYC).", "r²SCAN+U single point with independent-particle optics, 2 runs (38 atoms, 96 k-points, spin-polarised): 1.9 min (1 k-point for the optics, 93 empty bands) and 33 min (146 empty bands) on 16 vCPUs (AMD EPYC).", "Together these used 10 vCPU-hours."]}}